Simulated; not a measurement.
{"series": "Loss of I from MI(NMe2)3 as a radical, in the gas", "what_changes": "the central atom, M", "about": "These values are gathered from the members' own records, and the series may have further members that aren't given here. A pair of members is compared in the methods that have both. The methods disagree on it if two put it in opposite orders, each by more than any stated margin, and it's otherwise too close to tell if one is within that margin. Signs are counted likewise. A percentage is null where the mean size is within the margin. Agreement between methods doesn't show that they're right.", "quantities": [{"quantity": "the reaction's enthalpy at 298 K, in kJ/mol", "methods_and_checks": [{"for": ["TiI(NMe2)3", "ZrI(NMe2)3", "HfI(NMe2)3"], "about": "Single points, in Gaussian bases, on PBE0-D3(BJ) structures, with shared vibrational and spin–orbit terms. CCSD(T) is in a triple-zeta basis, with MP2's correction to quadruple zeta. A member may never have been made. The check that follows covers only the members that are marked as within it. On 30 measured transition metals' bond enthalpies (nearly all to F, Cl or methyl, and none of them to Zr or Hf), ωB97M-V is off by a mean of 18 kJ/mol (4.8%), and passes the marks that were set beforehand."}, {"for": ["SiI(NMe2)3"], "about": "Single points, in Gaussian bases, on PBE0-D3(BJ) structures, with shared vibrational and spin–orbit terms. CCSD(T) is in a triple-zeta basis, with MP2's correction to quadruple zeta. A member may never have been made. The check that follows covers only the members that are marked as within it. On 36 measured main-group bond enthalpies (nearly all to H, halogens or alkyls, and none of them to Ga or In), ωB97M-V is off by a mean of 10 kJ/mol (3.1%), and passes the marks that were set beforehand."}], "members": [{"member": "TiI(NMe2)3", "note": "It's within the check. ωB97M-V's reaction energy is 43 kJ/mol below CCSD(T)'s 394 (both electronic), so the main value is unsure.", "ωB97M-V": 315.0, "PBE0-D3(BJ)": 335.1, "r²SCAN-D4": 352.1, "ωB97M(2)": 357.4, "CCSD(T)": 357.6}, {"member": "ZrI(NMe2)3", "ωB97M-V": 382.0, "PBE0-D3(BJ)": 384.4, "r²SCAN-D4": 383.0, "ωB97M(2)": 395.6, "CCSD(T)": 392.4}, {"member": "HfI(NMe2)3", "ωB97M-V": 399.7, "PBE0-D3(BJ)": 399.7, "r²SCAN-D4": 396.9, "ωB97M(2)": 413.3, "CCSD(T)": 410.4}, {"member": "SiI(NMe2)3", "note": "It's within the check.", "ωB97M-V": 343.7, "PBE0-D3(BJ)": 337.6, "r²SCAN-D4": 326.9, "ωB97M(2)": 349.8, "CCSD(T)": 346.2}], "agreement": {"margin": 4.0, "all methods": {"on_each_member's_sign": {"agree": 4, "disagree": 0}, "on_each_pair's_order": {"agree": 5, "disagree": 1}}, "PBE0-D3(BJ) against ωB97M-V": {"on_each_member's_sign": {"agree": 4, "disagree": 0}, "on_each_pair's_order": {"agree": 5, "disagree": 0, "too_close_to_tell": 1}, "mean_difference": 4.1, "mean_absolute_difference_as_percent_of_the_mean_size": 2.0, "mean_absolute_difference_in_changes_between_members_as_percent_of_their_mean_size": 27.7}, "r²SCAN-D4 against ωB97M-V": {"on_each_member's_sign": {"agree": 4, "disagree": 0}, "on_each_pair's_order": {"agree": 5, "disagree": 1}, "mean_difference": 4.62, "mean_absolute_difference_as_percent_of_the_mean_size": 4.0, "mean_absolute_difference_in_changes_between_members_as_percent_of_their_mean_size": 56.6}, "ωB97M(2) against ωB97M-V": {"on_each_member's_sign": {"agree": 4, "disagree": 0}, "on_each_pair's_order": {"agree": 5, "disagree": 1}, "mean_difference": 18.9, "mean_absolute_difference_as_percent_of_the_mean_size": 5.3, "mean_absolute_difference_in_changes_between_members_as_percent_of_their_mean_size": 37.2}, "CCSD(T) against ωB97M-V": {"on_each_member's_sign": {"agree": 4, "disagree": 0}, "on_each_pair's_order": {"agree": 5, "disagree": 1}, "mean_difference": 16.5, "mean_absolute_difference_as_percent_of_the_mean_size": 4.6, "mean_absolute_difference_in_changes_between_members_as_percent_of_their_mean_size": 41.2}}}, {"quantity": "the length of the bond that breaks, in Å", "methods_and_checks": ["Relaxed in PBE0-D3(BJ), in the DFT code. On 33 measured gas-phase bond lengths, PBE0-D3(BJ) is off by a mean of 0.009 Å (0.5%), and passes the marks that were set beforehand."], "members": [{"member": "TiI(NMe2)3", "PBE0-D3(BJ)": 2.66}, {"member": "ZrI(NMe2)3", "PBE0-D3(BJ)": 2.801}, {"member": "HfI(NMe2)3", "PBE0-D3(BJ)": 2.771}, {"member": "SiI(NMe2)3", "PBE0-D3(BJ)": 2.524}]}]}